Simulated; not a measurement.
{"formula": "MnInAlF6", "space_group": "P312", "property": "electronic permittivity and Born charges", "method": {"name": "HSE06 perturbation theory, with the ions held, on the structure from r²SCAN+U (U = 1.7 eV on Mn), in its magnetic order", "program": "dft", "known_error": "In our tests of HSE06 on 15 magnetic insulators, beside four in which it gave no value or didn't finish, the electronic permittivity was typically 6% from the measured one, and no crystal's mean error was much over 10%, except in two compounds of Eu, whose values were 20 and 51% too high."}, "notes": ["The indices and the reflectance, at normal incidence, hold well below the gap and above the vibrations, and the polarisability is by Clausius and Mossotti's relation. A single permittivity is a mean over directions, and the single index and the reflectance follow from the mean electronic permittivity. The principal indices are listed lowest first, and the birefringence is their spread.", "Tensors have x along a and y in the plane of a and b, and a Born tensor is that of the atom at its site's listed position, with a row for each direction of the field.", "The structure's stability wasn't tested in HSE06.", "The remaining notes are on the crystal's structure and ground state.", "In our tests on five chlorides and bromides, the gap in r²SCAN with a U was up to 1.5 eV too narrow. We have tested no fluoride, whose gap may be several eV too narrow.", "r²SCAN+U can choose the wrong magnetic order, or give one to a crystal that really has none."], "caution": "The crystal's structure or ground state is in some doubt; see the notes after the results.", "values": {"electronic_permittivity": 2.33, "refractive_index": 1.53, "principal_refractive_indices": [1.524, 1.529, 1.529], "birefringence": 0.005, "reflectance_below_the_gap": 0.043, "electronic_polarisability_Å3_per_formula_unit": 10.6, "electronic_permittivity_tensor": [[2.34, 0, 0], [0, 2.34, 0], [0, 0, 2.32]], "born_charges_e": [{"site": "Mn", "mean": 2.33, "tensor": [[2.48, 0, 0], [0, 2.48, 0], [0, 0, 2.03]]}, {"site": "In", "mean": 1.67, "tensor": [[1.43, 0, 0], [0, 1.43, 0], [0, 0, 2.16]]}, {"site": "Al", "mean": 2.97, "tensor": [[3.06, 0, 0], [0, 3.06, 0], [0, 0, 2.79]]}, {"site": "F", "mean": -1.16, "tensor": [[-1.16, -0.06, 0.19], [-0.05, -1.17, -0.42], [0.19, -0.38, -1.16]]}]}, "structure": {"cell": {"a": 5.339, "c": 5.838}, "sites": [["Mn", "1a", 0, 0, 0], ["In", "1d", "1/3", "2/3", 0.5], ["Al", "1e", "2/3", "1/3", 0], ["F", "6l", 0.3758, 0.065, 0.8232]], "relaxed_in": "r²SCAN+U (U = 1.7 eV on Mn)", "starting_structure": "a calculated one from the Alexandria database"}, "ground_state": {"method": "r²SCAN+U", "program": "dft", "energy_above_hull_meV_per_atom": 50, "magnetic_order": "ferromagnetic", "kind_of_order_is_decided_in_this_method": false}, "notes_on_the_results": {"notes": ["The remaining notes are on the crystal's structure and ground state.", "The magnetic order is undecided, since the lowest states are too close to rank with confidence.", "The gap depends on the order: in r²SCAN+U and on the same k-points, another state, with opposed spins and no net moment, has a gap that is 0.12 eV wider."]}, "run_times": {"this_property": ["HSE06 single point (9 atoms, 3×3×3 k-mesh, spin-polarised): 13 s on 16 vCPUs (AMD EPYC).", "HSE06 DFPT permittivity and Born charges with their ground state (9 atoms, 3×3×3 k-mesh, further k-points of its own for the field's response, spin-polarised): 68 s on 16 vCPUs (AMD EPYC).", "Together these used 22 vCPU-minutes."]}}